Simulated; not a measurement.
{"formula": "Sc3GaO6", "space_group": "R-3", "property": "point defect", "of": {"defect": "interstitial Ga"}, "method": {"name": "HSE06 supercell at one k-point, with the atoms held where r²SCAN left them after a search in PBEsol, and corrected for its size", "program": "VASP 6.6.1, with our DFT code for the band gap and the permittivities, and pydefect 0.10.1 for the correction", "known_error": "This sort of defect wasn't checked systematically, but donors' levels deeper than 0.1 eV were 0.3 eV from measured ones on average, and anion vacancies' 0.5 eV."}, "notes": ["Charges from +3 to +1 were calculated, in a supercell of 80 atoms whose images lie 10.2 Å apart. There, at one mean-value k-point, away from Γ, VASP relaxed nine defect structures with PBEsol, and then, with r²SCAN, the best at each charge that the defect held. A relaxation stops, often at its first step in the second functional, once it is predicted to gain under 4 meV more in the first or 8 meV in the second, and that gain is counted. One that runs out of steps may have up to 50 meV left. The size correction (after Kumagai and Oba) uses a static permittivity of 12.9 to 14.4 by axis.", "Only its likeliest places were calculated, so a lower one may have been missed. Only the nearest neighbours are listed, so longer bonds may be left out.", "The remaining notes are on the crystal's structure and ground state.", "The gap in r²SCAN is typically 20 to 30% too narrow, by our tests."], "caution": "Some of these results are doubtful; see the notes after them.", "structure": {"cell": {"a": 8.773, "c": 10.228}, "sites": [["Sc", "18f", 0.0421, 0.2673, 0.2057], ["Ga", "3a", 0, 0, 0], ["Ga", "3b", 0, 0, 0.5], ["O", "18f", 0.0253, 0.2077, 0.4006], ["O", "18f", 0.0272, 0.1867, 0.8791]], "relaxed_in": "r²SCAN", "starting_structure": "a calculated one from the Alexandria database"}, "values": {"host_band_gap_eV": 6.26, "stable_charges": null, "transition_levels": [{"charges": "+3/+1", "above_valence_band_eV": 3.9, "below_conduction_band_eV": 2.36}, {"charges": "+1/0", "above_valence_band_eV": null, "below_conduction_band_eV": null}]}, "ground_state": {"method": "r²SCAN", "program": "our DFT code", "energy_above_hull_meV_per_atom": 11, "magnetic_order": "none"}, "notes_on_the_results": {"notes": ["VASP then ran HSE06 on three of the defect's structures and on the perfect cell, with the atoms held. Those are the states that were stable in r²SCAN or might become so, and the hybrid hasn't tested any other charge. The valence-band top is the perfect cell's highest level, moved by r²SCAN's step from its k-point to the true top, and the gap of 6.3 eV is HSE06's by our DFT code.", "The study in r²SCAN has these doubts. No charge more negative than +1 was calculated. The defect may rearrange again to take more carriers, so which of those are stable isn't known. The hybrid ran only on its structures, so a level beside a charge of 0 isn't settled here either.", "As the Fermi level rises through the gap, the defect's charge seems to go from +3 to +1, then 0. (+3/+1) lies 3.90 eV above the valence-band top and 2.36 eV below the conduction-band bottom. It takes more than one electron at once (negative U), and there the charge +2 lies 0.50 eV higher. (+1/0) isn't settled: at a charge of 0, its electron might trap itself in so polar a crystal, and no distortion that would trap it was calculated. It isn't known whether the defect can turn negative.", "Counting from the valence-band top, the study from r²SCAN's energies, in the same gap, has (+3/+1) at 3.77 eV; (+1/0) not settled. Not all of that study's levels are settled.", "At a charge of +3, it has 6 O at 1.94 to 2.06 Å. At a charge of +1, it has 3 O at 1.87 Å, and one Ga atom has moved 1.5 Å away from it.", "HSE06 often makes so wide a gap too narrow, by a few tenths of an eV or, in the widest, by over 2 eV, so levels may lie further from one edge or both than is given, and one just inside the true gap may be missed.", "The remaining notes are on the crystal's structure and ground state.", "Learned potentials relaxed some other structures of this formula and put them higher, and DFT didn't calculate them, so one may still be lower."]}, "run_times": {"this_property": ["Our DFT code, r²SCAN single point (20 atoms, 54 k-points): 9 s on 4 vCPUs (Intel Xeon Platinum 8259CL).", "Our DFT code, HSE06 single point with band energies (20 atoms, 3×3×3 k-mesh, bands at 4 k-points): 95 s on 16 vCPUs (Intel Xeon).", "Our DFT code, r²SCAN single point with band energies (20 atoms, 81 k-points, bands at 4 k-points): 8 s on 4 vCPUs (Intel Xeon 6975P-C).", "Our DFT code, r²SCAN DFPT Γ-point phonons, permittivity and Born charges with their ground state (20 atoms, 54 k-points, further k-points of its own for the field's response): 75 s on 4 vCPUs (AMD EPYC 9R45).", "pydefect, finite-size charge corrections, 15 runs: 2 to 3 s each on 4 vCPUs, summing to 36 s.", "Its runs, timed or not, include those on the perfect crystal, and the semilocal search for the defect's structures."]}}